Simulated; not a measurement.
{"formula": "Pt6TlSn", "space_group": "P4/mmm", "property": "relaxed structure and formation energy", "method": {"name": "r²SCAN", "program": "our DFT code", "known_error": "On alloys and other crystals with few anions or none in our tests, it missed measured formation enthalpies by 0.05 eV per atom and volumes by 1.5% on average. Its competing phases and elements may have used any of our builds. Put on one zero, their energies agreed within 0.13 meV per atom in nine of ten, but about one magnetic run in fifty ended in another state."}, "notes": ["A learned potential took the relaxation's first steps, and DFT finished it. No distortion of lower symmetry was looked for, except any that an order of spins or orbitals brings, so the crystal may be unstable against one.", "The values with spin–orbit coupling rest on a further run, with no atom moved. All the others leave it out. In our tests on six compounds, our DFT code and VASP differed by 0.01 eV per atom on average in the coupling's effect on the formation energy.", "The hull is built from a list of measured and predicted phases of these elements, in the same method. Most of those were relaxed by a learned potential and then loosely by DFT, which in a few left the potential's cell as it was.", "In our tests the cohesive energies of 22 transition metals missed by 0.4 eV per atom on average, and a compound carries its elements' errors in proportion.", "Without spin–orbit coupling, which lowers free atoms of Tl, Pb, Bi and Po, the cohesive energy is too high.", "The states at the Fermi level are averaged over about 0.1 eV.", "A label such as Pt1 counts that element's sites, in the structure's order.", "The formation energy is relative to fcc Pt, hcp Tl and grey Sn.", "Our list of phases has no other structure of this formula, so none was compared.", "r²SCAN puts grey tin, the reference for Sn, about 0.1 eV per atom too far below white tin, the metal (against the real difference in Mehl et al., arXiv:2010.07168). So a metal's formation energy can be about 0.1 eV too high for each Sn atom, as our fit to measured intermetallics also finds, with a wide scatter. That changes its energy above the hull only where elemental Sn is a competing phase."], "values": {"formation_energy_eV_per_atom": -0.24, "energy_above_hull_meV_per_atom": 7, "cohesive_energy_eV_per_atom": 5.17, "band_gap_eV": 0.0, "states_at_fermi_level_per_eV_per_atom": 0.53, "unenhanced_sommerfeld_coefficient_mJ_per_K2_per_mol_of_atoms": 1.25, "density_g_per_cm3": 18.76, "volume_Å3_per_atom": 16.52, "magnetic_order": "none", "formation_energy_with_spin_orbit_eV_per_atom": -0.207, "band_gap_with_spin_orbit_eV": 0.0, "states_at_fermi_level_with_spin_orbit_per_eV_per_atom": 0.46, "dimensions_of_bonding": 3, "is_polar": false, "nearest_neighbours_Å": {"Pt–Pt": 2.82, "Pt–Sn": 2.82, "Pt–Tl": 2.86}, "neighbours": {"Pt1": "4 Tl at 2.86 Å and 8 Pt at 2.90 Å [cuboctahedron]", "Pt2": "8 Pt at 2.82 Å and 4 Sn at 2.86 Å [cuboctahedron]", "Pt3": "8 Pt (2 at 2.82, 4 at 2.86 and 2 at 2.90 Å), 2 Sn at 2.82 Å and 2 Tl at 2.90 Å [cuboctahedron]", "Tl": "12 Pt (4 at 2.86 and 8 at 2.90 Å) [cuboctahedron]", "Sn": "12 Pt (8 at 2.82 and 4 at 2.86 Å) [cuboctahedron]"}, "lowest_mixture_of_other_formulas": [{"formula": "Pt12TlSn3", "space_group": "P4/mmm", "share_of_atoms": 0.667, "formation_energy_eV_per_atom": -0.321, "structure_is_from": "Alexandria"}, {"formula": "Pt3Tl2", "space_group": "P6_3/mmc", "share_of_atoms": 0.208, "formation_energy_eV_per_atom": -0.158, "structure_is_from": "the Materials Project"}, {"formula": "Pt", "share_of_atoms": 0.125}], "energy_above_that_mixture_meV_per_atom": 7}, "structure": {"cell": {"a": 4.045, "c": 8.078}, "sites": [["Pt", "1a", 0, 0, 0], ["Pt", "1b", 0, 0, 0.5], ["Pt", "4i", 0, 0.5, 0.2565], ["Tl", "1c", 0.5, 0.5, 0], ["Sn", "1d", 0.5, 0.5, 0.5]], "relaxed_in": "r²SCAN", "before_relaxation": {"source": "a calculated one from the Alexandria database", "space_group": "P4/mmm", "cell": {"a": 4.08, "c": 8.142}, "sites": [["Pt", "1a", 0, 0, 0], ["Pt", "1b", 0, 0, 0.5], ["Pt", "4i", 0, 0.5, 0.2562], ["Tl", "1c", 0.5, 0.5, 0], ["Sn", "1d", 0.5, 0.5, 0.5]]}}, "notes_on_the_results": {"notes": ["The relaxed crystal is itself among the listed phases, one from Alexandria.", "No lower state came from starting with parallel spins."]}, "run_times": {"relaxation_and_ground_state": ["The learned potential PET-MAD, first guess at the structure, which DFT may not use (8 atoms): 11 s on 4 vCPUs (Intel Xeon).", "Our DFT code, r²SCAN single point, 5 runs (8 atoms): from 3 s (216 k-points, light settings) to 22 s (648 k-points) on 4 vCPUs, summing to 64 s.", "Our DFT code, r²SCAN relaxation (8 atoms, 294 k-points, 4 steps): 6 s on 4 vCPUs (AMD EPYC).", "Our DFT code, r²SCAN single point with band energies (8 atoms, 384 k-points, bands at 160 k-points): 9 s on 4 vCPUs (AMD EPYC).", "Our DFT code, r²SCAN single point with density of states (8 atoms, 128 k-points, 1,024-point k-mesh for the density of states): 25 s on 4 vCPUs (Intel Xeon).", "Our DFT code, r²SCAN+SOC single point with density of states (8 atoms, 128 k-points, 1,024-point k-mesh for the density of states): 19 s on 16 vCPUs (Intel Xeon).", "Together these used 13 vCPU-minutes."]}}